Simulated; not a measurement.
{"material": "amorphous HfO₂", "defect": "Sn in place of Hf", "method": "These results are calculated by density functional theory, in the hybrid HSE06 unless a key names another functional. The film is modelled by 6 periodic cells, with no surface, which were chosen from 12 for a low energy and a wide gap. First the learned potential PET-MAD-S 1.6 quenched them from the melt at about 70 K/ps, with springs to keep hot anions from pairing. r²SCAN then aged each by keeping whichever of over 100 local disturbances lowered it, and r²SCAN+rVV10 relaxed it to zero stress. Plain r²SCAN then relaxed its atoms once more. Each site is a random Hf atom of a cell. The film only relaxes about the defect, and isn't melted or annealed with it, so an impurity that was there during growth may be bonded otherwise. Our plane-wave PAW DFT code relaxed each charge at fixed volume and spin, first in r²SCAN (500 eV) from distorted starts and from the neighbouring charges' structures, and then in HSE06 (450 eV) from the best of those, at Γ. Spin–orbit coupling and zero-point motion are left out. Charged cells have Kumagai and Oba's correction, and vertical levels that of Gake et al., both in our own code, with the film's dielectric constants from perturbation theory in r²SCAN, at Γ in one to three of its cells.", "known_error": "In our tests, mostly on vacancies, H and main-group guests in oxides and nitrides, a site's thermodynamic level in HSE06 moved by 0.05 eV in VASP at the same structures (root mean square), by 0.2 in a cell four times as large, and by 0.2 with 60% more starts, which moved a mean of six sites by 0.1. Most hardly moved, and a few by 1 eV or more. Those starts moved HSE06's vertical levels by 0.4 eV, and formation energies in both HSE06 and r²SCAN by 0.2, apart from two sites in Si₃N₄. Where we compared them, HSE06's gaps of such cells lay from about 1.5 eV under measured ones (SiO₂ and AlN) to about 1 over (Nb₂O₅), so whether a level near an edge is in a real film's gap isn't settled.", "check_against_measurements": "In HSE06, eleven vertical levels in amorphous oxides were 0.9 eV from measured absorption, photoemission and detrapping energies (root mean square), which misses our bar of 0.6, though an absorption also has the attraction that these leave out. The error in a change was 1.2 eV, against 2.1 for predicting none. HSE06's thermodynamic levels in two silicate glasses failed against redox potentials in melts: under 80% of pairs were in order, and changes were worse than predicting none. A melt compensates each charge and these cells don't, and the errors follow the defect's charge, by about 1 eV for each unit.", "definitions": "A level is the Fermi level at which two relaxed charges are equal in energy, whatever barrier lies between them. A vertical level keeps the atoms of its first charge, and has no attraction between electron and hole. Each method's edges are its own highest filled and lowest empty levels of the same cell with nothing added. They can be tail states, and they and the film's own traps can lie on the miscoordinated atoms that a fast quench leaves. U is the level at which a charge gains an electron less that at which it loses one. It is given only at sites where every carrier is on or beside the defect, and the spin on the Sn changes in both steps with no bond between anions made or broken, so its mean needn't be the difference of the mean levels. A carrier counts as spread if under about half of it lies in a sphere of 15 atoms' volume. So small a cell can't hold a shallow, hydrogen-like state. A state with no unpaired electron is spin-restricted. Each method has its own state of each charge, which is the lowest that it found, except that one with a spread carrier has to be 0.7 eV lower to count, and one with a carrier trapped elsewhere 0.5 eV. Charges that weren't tried can be lower, as the film itself can trap further carriers. A bond is any contact within 0.45 Å of the covalent radii's sum that no third atom bridges at over 80°. Formation energies have the Fermi level at the method's own valence edge, and exchange atoms with grey Sn and hcp Hf. They leave out what the glass itself gained, where undoing the defect shows a gain. If the Sn held all the change, its formal valence would be the charge plus 4. An atom's spin or share is that in its Voronoi cell.", "charges_tried": ["+1", "0", "−1", "−2"], "site": "3 of 6", "place_angstrom": [6.68, 6.66, 3.52], "bonds_of_the_Hf_that_was_there_in_r2scan": "O at 1.97, O at 2.07, O at 2.12, O at 2.13, O at 2.15, O at 2.20, O at 2.26 Å", "the_host_cells_atoms_by_number_of_bonds_in_r2scan": {"Hf": {"5": 1, "6": 13, "7": 21, "8": 1}, "O": {"2": 1, "3": 49, "4": 21, "5": 1}}, "structure_before_relaxing_made_from_the_r2scan_host": {"lattice_angstrom": [[10.938, -0.028, -0.03], [-0.025, 11.198, -0.152], [-0.032, -0.155, 10.97]], "positions_angstrom": {"Hf1": [5.98, 1.16, 1.39], "Hf2": [10.53, 9.28, 6.73], "Hf3": [8.79, 0.35, 9.76], "Hf4": [5.12, 8.15, 1.07], "Hf5": [5.06, 5.29, 9.14], "Hf6": [2.03, 9.23, 1.51], "Hf7": [10.78, 1.2, 7.3], "Hf8": [0.88, 11.02, 4.26], "Hf9": [2.1, 4.07, 8.31], "Hf10": [7.64, 8.37, 9.2], "Hf11": [6.44, 10.15, 6.79], "Hf12": [2.28, 2.23, 1.56], "Hf13": [10.41, 8.07, 0.11], "Hf14": [1.04, 5.84, 5.53], "Hf15": [5.57, 2.1, 8.78], "Hf16": [10.15, 6.3, 8.27], "Hf17": [4.31, 5.18, 5.21], "Hf18": [4.87, 4.41, 1.29], "Hf19": [6.79, 6.37, 6.71], "Hf20": [10.22, 4.42, 2.96], "Hf21": [9.7, 7.99, 3.35], "Hf22": [2.2, 5.89, 10.92], "Hf23": [1.15, -0.02, 10.28], "Hf24": [4.48, 10.11, 9.85], "Hf25": [7.17, 3.62, 3.73], "Hf26": [3.73, 8.35, 4.34], "Hf27": [1.99, 2.65, 5.27], "Hf28": [8.8, 1.16, 4.87], "Hf29": [8.14, 5.59, 0.51], "Hf30": [3.17, 10.43, 6.83], "Hf31": [6.45, 10.24, 3.34], "Hf32": [9.12, 10.87, 1.59], "Hf33": [5.0, 1.33, 5.14], "Hf34": [8.44, 3.49, 8.12], "Hf35": [10.64, 3.07, 10.77], "O36": [4.13, 3.11, 4.81], "O37": [10.12, 0.3, 3.44], "O38": [2.72, 10.81, 8.86], "O39": [5.93, 8.7, 10.24], "O40": [3.45, 8.84, 10.97], "O41": [2.77, 8.72, 6.07], "O42": [6.44, 3.84, 8.11], "O43": [6.55, 6.6, 8.76], "O44": [6.88, 2.2, 5.1], "O45": [9.47, 10.98, 6.2], "O46": [2.85, 4.48, 1.15], "O47": [9.28, 4.02, 1.08], "O48": [10.67, 6.25, 3.95], "O49": [9.57, 6.83, 1.56], "O50": [7.49, 10.39, 8.51], "O51": [5.23, 0.78, 10.31], "O52": [7.72, 0.53, 11.42], "O53": [2.3, 9.81, 3.5], "O54": [0.19, 7.32, 6.65], "O55": [2.79, 6.46, 4.64], "O56": [10.61, 10.83, 8.56], "O57": [3.47, 7.97, 2.3], "O58": [5.57, 10.28, 1.34], "O59": [8.95, 9.64, -0.3], "O60": [5.37, 0.91, 7.2], "O61": [8.14, 7.46, 4.57], "O62": [7.1, 8.33, 7.02], "O63": [10.7, 9.17, 4.68], "O64": [1.09, 4.36, 10.06], "O65": [9.1, 3.02, 3.86], "O66": [0.47, 6.8, 9.77], "O67": [8.19, 9.33, 2.62], "O68": [4.89, 10.07, 5.2], "O69": [5.29, 7.09, 5.11], "O70": [1.27, 7.32, 1.15], "O71": [0.41, 4.92, 7.39], "O72": [1.51, 1.97, 10.61], "O73": [8.54, 5.43, 7.22], "O74": [4.37, 6.29, 0.14], "O75": [7.69, 0.67, 2.88], "O76": [10.01, 2.09, 9.04], "O77": [4.01, 3.38, 8.98], "O78": [9.32, 4.5, 9.63], "O79": [0.77, 4.07, 4.46], "O80": [5.13, 5.16, 3.13], "O81": [9.46, 8.28, 8.15], "O82": [4.26, 2.41, 1.27], "O83": [7.54, 1.86, 9.11], "O84": [6.68, 6.8, 1.4], "O85": [0.9, 9.48, -0.3], "O86": [7.26, 10.9, 5.1], "O87": [6.61, 5.03, 5.09], "O88": [9.15, 2.34, 6.62], "O89": [2.61, 4.49, 6.27], "O90": [5.66, 8.41, 3.12], "O91": [1.95, 1.58, 3.46], "O92": [3.05, 0.81, 5.67], "O93": [2.23, 11.33, 0.97], "O94": [5.2, 0.71, 3.31], "O95": [0.23, 1.56, 5.35], "O96": [3.02, 5.78, 8.99], "O97": [1.09, 10.68, 6.47], "O98": [4.92, 5.58, 7.08], "O99": [10.31, 0.84, 0.31], "O100": [0.56, 3.38, 1.78], "O101": [10.72, 9.29, 1.93], "O102": [6.3, 4.62, -0.23], "O103": [8.11, 5.24, 2.87], "O104": [4.79, 9.66, 7.92], "O105": [6.48, 3.09, 1.97], "O106": [8.74, 6.89, 10.13], "O107": [1.59, 2.31, 7.4], "Sn108": [6.68, 6.66, 3.52]}}, "gap_in_hse06_ev": 5.76, "gap_in_r2scan_ev": 4.62, "levels": [{"charges": "+1/0", "above_valence_edge_in_hse06_ev": 0.47, "below_conduction_edge_in_hse06_ev": 5.29, "above_valence_edge_in_r2scan_ev": -0.18, "notes_on_hse06": ["Here the spin changes on the atoms beside the Sn, and hardly on the Sn itself."]}, {"charges": "0/−1", "above_valence_edge_in_hse06_ev": 4.54, "below_conduction_edge_in_hse06_ev": 1.21, "above_valence_edge_in_r2scan_ev": 3.67}, {"charges": "−1/−2", "above_valence_edge_in_hse06_ev": 2.97, "below_conduction_edge_in_hse06_ev": 2.79, "above_valence_edge_in_r2scan_ev": 2.22}, {"charges": "0/−2", "above_valence_edge_in_hse06_ev": 3.75, "below_conduction_edge_in_hse06_ev": 2.0, "above_valence_edge_in_r2scan_ev": 2.94}], "vertical_levels": [{"from_charge": "+1", "to_charge": "0", "above_valence_edge_in_hse06_ev": 2.03, "below_conduction_edge_in_hse06_ev": 3.73}, {"from_charge": "−1", "to_charge": "0", "above_valence_edge_in_hse06_ev": 1.92, "below_conduction_edge_in_hse06_ev": 3.84}, {"from_charge": "−1", "to_charge": "−2", "above_valence_edge_in_hse06_ev": 4.25, "below_conduction_edge_in_hse06_ev": 1.5}, {"from_charge": "−2", "to_charge": "−1", "above_valence_edge_in_hse06_ev": 1.79, "below_conduction_edge_in_hse06_ev": 3.96}], "u_by_charge_in_hse06_ev": {"−1": -1.58}, "states_in_hse06": [{"charge": "+1", "unpaired_electrons": 1, "carriers": "on or beside the defect", "lowest_of_the_charges_tried_at_fermi_levels": "below 0.47 eV", "formation_energy_in_r2scan_ev": 6.43, "correction_included_in_hse06_ev": -0.01, "bonds_of_the_added_Sn": "O at 2.01, O at 2.06, O at 2.06, O at 2.06, O at 2.08, O at 2.09, O at 2.49 Å", "atoms_with_most_spin": [{"atom": "O61", "spin": 0.77, "from_the_added_atom_angstrom": 2.1, "bonds": "Sn at 2.06, Hf at 2.23, Hf at 2.74 Å"}, {"atom": "O103", "spin": 0.2, "from_the_added_atom_angstrom": 2.1, "bonds": "Sn at 2.06, Hf at 2.08, Hf at 2.27 Å"}], "other_minima": [{"uncorrected_energy_over_this_in_hse06_ev": -0.4, "unpaired_electrons": 1, "carriers": "some trapped elsewhere in the film"}, {"uncorrected_energy_over_this_in_hse06_ev": 0.22, "unpaired_electrons": 1, "carriers": "some trapped elsewhere in the film"}], "unpaired_electrons_tried_in_either_method": [1], "starts": {"HSE06": 3, "r²SCAN": 10}, "largest_force_ev_per_angstrom": 0.013, "relaxed_positions_of_atoms_that_moved_over_0.15_angstrom": {"Hf29": [8.15, 5.59, 0.36], "O61": [8.17, 7.28, 4.62], "O87": [6.49, 4.89, 5.27], "O103": [8.19, 5.36, 3.25]}}, {"charge": "0", "unpaired_electrons": 0, "lowest_of_the_charges_tried_at_fermi_levels": "above 0.47 eV and below 3.75 eV", "formation_energy_in_r2scan_ev": 6.25, "bonds_of_the_added_Sn": "O at 1.97, O at 2.05, O at 2.10, O at 2.10, O at 2.12, O at 2.14, O at 2.35 Å", "unpaired_electrons_tried_in_either_method": [0], "starts": {"HSE06": 2, "r²SCAN": 13}, "largest_force_ev_per_angstrom": 0.021}, {"charge": "−1", "unpaired_electrons": 1, "carriers": "on or beside the defect", "formation_energy_in_r2scan_ev": 9.92, "correction_included_in_hse06_ev": 0.14, "bonds_of_the_added_Sn": "O at 2.06, O at 2.13, O at 2.15, O at 2.15, O at 2.31, O at 2.41 Å", "atoms_with_most_spin": [{"atom": "Sn108", "spin": 0.41}, {"atom": "O103", "spin": 0.15, "from_the_added_atom_angstrom": 2.1, "bonds": "Hf at 2.07, Sn at 2.13, Hf at 2.22, Hf at 2.49 Å"}], "other_minima": [{"uncorrected_energy_over_this_in_hse06_ev": 0.08, "unpaired_electrons": 1}], "unpaired_electrons_tried_in_either_method": [1], "starts": {"HSE06": 2, "r²SCAN": 13}, "largest_force_ev_per_angstrom": 0.048, "relaxed_positions_of_atoms_that_moved_over_0.15_angstrom": {"Hf2": [10.21, 9.07, 6.32], "Hf15": [5.57, 2.23, 8.86], "Hf19": [6.73, 6.28, 6.86], "Hf29": [8.34, 5.7, 0.54], "Hf30": [3.01, 10.39, 6.85], "O43": [6.52, 6.49, 8.93], "O53": [2.46, 9.89, 3.43], "O56": [10.55, 10.94, 8.64], "O61": [8.86, 8.19, 5.13], "O62": [6.93, 8.27, 7.15], "O63": [11.1, 9.11, 4.43], "O77": [3.9, 3.36, 8.62], "O78": [9.21, 4.49, 9.74], "O80": [5.27, 5.16, 3.19], "O84": [6.62, 6.57, 1.25], "O87": [6.61, 4.97, 5.26], "O102": [5.72, 4.03, -0.49], "O103": [8.23, 5.28, 2.99]}}, {"charge": "−2", "unpaired_electrons": 0, "carriers": "on or beside the defect", "lowest_of_the_charges_tried_at_fermi_levels": "above 3.75 eV", "formation_energy_in_r2scan_ev": 12.14, "correction_included_in_hse06_ev": 0.43, "bonds_of_the_added_Sn": "O at 2.15, O at 2.25, O at 2.28, O at 2.36, O at 2.45, Hf at 3.15 Å", "unpaired_electrons_tried_in_either_method": [0, 2], "starts": {"HSE06": 1, "r²SCAN": 33}, "largest_force_ev_per_angstrom": 0.043, "relaxed_positions_of_atoms_that_moved_over_0.15_angstrom": {"Hf2": [10.28, 9.1, 6.38], "Hf15": [5.58, 2.23, 8.86], "Hf19": [6.71, 6.27, 6.85], "Hf29": [8.33, 5.69, 0.59], "O43": [6.51, 6.49, 8.91], "O53": [2.48, 9.89, 3.42], "O61": [8.91, 8.33, 5.21], "O62": [6.94, 8.26, 7.15], "O63": [11.15, 9.11, 4.45], "O77": [3.91, 3.36, 8.61], "O80": [5.29, 5.13, 3.2], "O84": [6.61, 6.58, 1.22], "O87": [6.58, 4.94, 5.29], "O102": [5.71, 4.02, -0.48], "O103": [8.24, 5.15, 2.86], "Sn108": [6.89, 6.81, 3.64]}}]}